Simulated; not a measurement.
{"formula": "Pd4Cu5Au", "space_group": "P4/mmm", "property": "electric field gradients and quadrupole couplings", "method": {"name": "r²SCAN", "program": "our DFT code", "known_error": "These runs use's own PAW data, which differ from the ground state's."}, "notes": ["The gradients are for atoms at rest. Vzz is the tensor's principal value of largest size. A coupling is the size of eQVzz/h, for the isotope's tabulated quadrupole moment Q (Stone, IAEA, INDC(NDS)-0833, 2021). A site's number counts its element's sites in the structure's order.", "Spin–orbit coupling is left out, which can move the gradients at and beside Au. In our tests it moved some heavy elements' by next to nothing, and Bi's in Bi₂Se₃ by over half."], "values": {"sites": {"Pd1": {"Vzz_1e21_V_per_m2": -0.31, "asymmetry": 0.0, "isotope": "105Pd", "quadrupole_coupling_size_MHz": 4.99, "highest_NQR_line_MHz": 1.5}, "Pd2": {"Vzz_1e21_V_per_m2": 0.44, "asymmetry": 0.0, "isotope": "105Pd", "quadrupole_coupling_size_MHz": 6.95, "highest_NQR_line_MHz": 2.09}, "Cu1": {"Vzz_1e21_V_per_m2": 0.08, "asymmetry": 0.0, "isotope": "63Cu", "quadrupole_coupling_size_MHz": 0.452, "highest_NQR_line_MHz": 0.226}, "Cu2": {"Vzz_1e21_V_per_m2": 0.1, "asymmetry": 0.0, "isotope": "63Cu", "quadrupole_coupling_size_MHz": 0.507, "highest_NQR_line_MHz": 0.254}, "Cu3": {"Vzz_1e21_V_per_m2": 0.31, "asymmetry": 0.0, "isotope": "63Cu", "quadrupole_coupling_size_MHz": 1.64, "highest_NQR_line_MHz": 0.818}, "Au": {"Vzz_1e21_V_per_m2": -6.82, "asymmetry": 0.0, "Vzz_axis": "along c", "isotope": "197Au", "quadrupole_coupling_size_MHz": 90.1, "highest_NQR_line_MHz": 45.1}}}, "structure": {"cell": {"a": 3.016, "c": 14.793}, "sites": [["Pd", "2g", 0, 0, 0.0988], ["Pd", "2g", 0, 0, 0.2965], ["Cu", "1c", 0.5, 0.5, 0], ["Cu", "2h", 0.5, 0.5, 0.197], ["Cu", "2h", 0.5, 0.5, 0.3941], ["Au", "1b", 0, 0, 0.5]], "relaxed_in": "r²SCAN", "starting_structure": "a calculated one from the Alexandria database"}, "ground_state": {"method": "r²SCAN", "program": "our DFT code", "energy_above_hull_meV_per_atom": 14, "magnetic_order": "none"}, "notes_on_the_results": {"notes": ["By Löwdin's projections in our DFT code, Au's d orbitals hold 9.76 electrons, and dxy + dx²−y² − (dxz + dyz)/2 − dz² is 0.00, with z along the axis of Vzz. These counts move charge from anions to cations, so they compare only between sites with like neighbours, and to about 0.03 electron. A positive imbalance makes Vzz more positive, but uneven p orbitals, which aren't counted, often outweigh it.", "The gradient at Pd1 and Pd2 is what is left of large parts that cancel. In our repeats of gradients over 0.3 × 10²¹ V/m² that passed our other checks, our DFT code's and VASP's sizes differed by over a quarter at 3 of 36 sites of Pd.", "The gradient at Au is less sure than the known error says. Those of linear gold(I) were 11 to 38% too small, and those of square-planar gold(III) up to 1.9 mm/s off, most of all where the measured one is near zero.", "At Pd1, Pd2, Cu1, Cu2 and Cu3, a coarser mesh of k-points may change the gradient by up to a quarter, or by 0.04 × 10²¹ V/m² where it is small."]}, "run_times": {"this_property": ["Our DFT code, r²SCAN single point with electric field gradients (10 atoms, 2,888 k-points): 70 s on 4 vCPUs (Intel Xeon).", "Our DFT code, r²SCAN single point with electric field gradients on a coarser k-mesh as a check (10 atoms, 1,350 k-points): 68 s on 4 vCPUs (Intel Xeon).", "Our DFT code, r²SCAN single point (10 atoms, 676 k-points): 47 s on 4 vCPUs (AMD EPYC).", "Together these used 12 vCPU-minutes."]}}